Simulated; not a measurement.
{"title": "A matched pair for the selective deposition of W: WF₆, with no inhibitor, on W(110) and on SiO₂", "precursor": "WF₆ [tungsten hexafluoride]", "co-reactant": "H₂ [hydrogen]", "series": ["Selective deposition: WF₆ [tungsten hexafluoride], with no inhibitor, on two surfaces. The first is each member in turn, and the second is amorphous SiO₂ with 4.1 OH per nm²", "Selective deposition: each precursor, with no inhibitor, on two surfaces. The first is bare W(110), and the second is amorphous SiO₂ with 4.1 OH per nm²", "Selective deposition: WF₆ [tungsten hexafluoride], with no inhibitor, on two surfaces. The first is bare W(110), and the second is each member in turn"], "method": "Plane-wave PAW DFT, on periodic slabs. Learned potentials quenched any glass and proposed the poses and paths, and r²SCAN+rVV10 refined the lowest, so it gives the structures, bond lengths and charges. The other functionals' energies are single points on those structures, with hybrids only where the slab has a gap. A lower pose or path may exist, and only a few sorts of first reaction were searched.", "known_errors": "Such calculations failed our test of whether they predict a measured selectivity. A kinetic rule, which we fixed beforehand, turned their energies into a call of growth on one surface, on the other, or with no selectivity. It was right for 22 of 50 published cases (44%), where always saying “no selectivity” is right for 25. Of the 25 selective cases it got 6 and had 3 backwards, and it called 9 of the other 25 selective. Where all the functionals agreed it was right for 19 of 38. On 24 further cases it got 11, as does that same guess. This tests the slabs, the energies and that rule together, and says nothing of any one energy's accuracy. The simpler comparisons of rates that are given here weren't tested themselves, and neither they nor the methods' agreement should be read as a forecast of whether or where a film grows. Each surface is one small, ideal patch, which is taken to stay as it is. A rate is that of the most reactive site that was found, however scarce, so a face with few such sites can seem as reactive as one with many. Steps, grain boundaries, dirt, later reactions, the precursor's decomposition in the gas and the growth of nuclei are left out, so a ratio of first steps' rates isn't a film's selectivity. This method's transition states missed our check against measurements: r²SCAN+rVV10 put 18 of 19, mostly of small molecules on silicon and metals, lower against the gas than experiments do, and was off by 0.38 eV on average (76% of their mean size, or 3.7 decades in a rate at 250 °C), and rev-vdW-DF2 by 0.30 eV (59%). A second check judged r²SCAN+rVV10's mean errors by pass marks that we fixed beforehand. Its measurements are mostly of small molecules, and its desorptions mostly of weakly bound ones, near 200 K. The 55 free-energy barriers to desorption from metals were 22% off, mostly too high, which passes, but is no better than guessing one value for all (rev-vdW-DF2 was 30% off, mostly too low, and misses). Without Au and Ag r²SCAN+rVV10's error is 32%, which would miss. The 31 on bare oxides and graphite were 18% off, which passes (rev-vdW-DF2 was 29% off, and misses). The 20 prefactors of desorption were 1.5 decades off, mostly too high, which only just passes, but is no better than guessing one value for all. The 16 free-energy barriers to a first reaction on metals were 26% off, mostly too low, which misses (rev-vdW-DF2 was 26% off, mostly too low, and misses). The 14 free-energy barriers to a layer's decomposition on metals were 51% off, mostly too high, which misses, and is no better than guessing one value for all (rev-vdW-DF2 was 50% off, and misses). The worst was four times too high, in a perfect layer that left its fragments no free site, and 3 more layers gave no value. The 10 chances that a precursor reacts at a collision were 4.2 decades off, too high in 8, which misses, and is no better than guessing one value for all (rev-vdW-DF2 was 4.0 decades off, too high in 8, and misses). About half of those references are our estimates from the dose that saturates a face, whereas the calculation is for its best site. The 12 chances that H₂ or CH₄ reacts at a collision with a metal were 1.6 decades off, too high in 12, which passes (rev-vdW-DF2 was 1.0 decades off, too high in 10, and passes). The 43 full layers' densities were 27% off, which misses. On metals the outcome was right for 42 of 43 molecules that react on heating, and 18 of 27 that leave whole, which misses. Another 5 of its slowest cases hadn't ended. No rate was checked for a precursor of Mo, Ru or Hf, on a native oxide, or for any precursor on a layer. The SiO₂ slab isn't in its lowest form. The values here count from the slab as it was prepared, unless they say otherwise.", "definitions": "Energies are electronic ones, in eV, with no zero-point term. A binding energy, a top and a reaction energy count from the surface and the molecule apart, and are negative where they lie lower. A reaction's top is its highest saddle, or what stands in for one, and its products may lie higher still. Its barrier is that top above the whole molecule's bound state, as it's given. No barrier was searched between that state and the gas or a path's start, so the desorption barrier is taken as the binding's size. A reaction's values are those of the site where its path was followed, and its product may lie lower at another. A table of the fastest reaction's rates takes each method's own fastest at each temperature. A star marks what is bound to the surface, and ·H a molecule or ligand that has taken up a hydrogen.", "rates": {"about": "Rates are by transition-state theory, from each named method's energies on r²SCAN+rVV10's structures, with a value for each temperature. The spread is the range of the methods' logarithms. rev-vdW-DF2 and optB88-vdW are close kin, so their agreement shows little. Gases are ideal, with their translation, rigid rotation, symmetry number and spin. Calculated vibrations are r²SCAN+rVV10's harmonic ones, of the whole molecule and of the surface's light atoms that it engages. A small imaginary one counts as real, and any under 50 cm⁻¹ is raised to that. Estimated vibrations come from a rule of ours, which turns a gas's rigid motions into soft vibrations and is fitted to calculated ones, so their prefactors are only typical ones. On 919 calculated states, most of them outside that fit, it misses the free energy's thermal part by 12% on average (about 13-fold in a rate at 280 °C), and by far more with bulky ligands, so it's shifted to match a like calculated state where there is one. Every site is taken to cover 0.2 nm², to match the calculated one, to ignore its neighbours and to trap each molecule that strikes it while it's empty. Desorption follows from that by detailed balance. “At once” marks a constant over kT/h, about 10¹³ s⁻¹, where this theory fails and no spread is given. A reaction's rate is how fast an unreacted site is converted for good, if that were its only reaction. A product can fall back until its by-product leaves, or until a further step uses it up, which is assumed to take a second. Only the time that a site spends unreacted is counted, so a rate can exceed that step's. An H atom that splits off an arriving molecule on a metal is assumed not to return. The rate includes the wait for a molecule, so it can't exceed the collisions, and methods that all reach that limit may still differ on the barrier. Tunnelling, other conformers and a weakly bound molecule's free gliding are left out, so the spread isn't the whole error. These are single steps on an ideal face, and not rates of growth.", "celsius": [250, 400, 550], "pressures_Pa": {"precursor": 10, "co-reactant": 100}}, "surfaces": {"W(110)": {"is": "bare W(110)", "work_function_eV": {"r²SCAN+rVV10": 4.99}}, "SiO₂": {"is": "amorphous SiO₂ with 4.1 OH per nm²", "note": "This is one patch of 1.5 nm² of one glass, whose sites differ from each other and from other patches'. It has strained small rings, and hollows about 5 Å deep.", "slab's_band_edges_from_the_vacuum_eV": {"r²SCAN+rVV10": {"highest_filled": -8.15, "lowest_empty": -1.93}, "HSE06-D3(BJ)": {"highest_filled": -9.09, "lowest_empty": -1.75}}}}, "precursor_on_the_clean_surfaces": {"W(110)": {"cell": "1.13 nm², 64 atoms before the gas, 3×3 k-points and 570 eV", "doubts": ["Some of these results are doubtful; see the notes after them."], "whole_molecule": {"held_by": "3 bonds between its F and the face's W and 3 bonds between its W and the face's W", "shortest_distances_Å": {"its F to the face's W": 2.09, "its W to the face's W": 2.84}, "its_most_stretched_bond": "W–F, by 12%", "bader_charge_of_the_bound_molecule_e": -1.28, "binding_energy_eV": {"r²SCAN+rVV10": -2.19, "rev-vdW-DF2": -1.66, "optB88-vdW": -1.75, "spread": "0.53 eV (24%)"}, "vibrations": "calculated", "desorption": {"log10_prefactor_per_second_at_400_C": 16.7, "log10_rate_constant_per_second": {"r²SCAN+rVV10": [-3.2, 1.3, 4.1], "rev-vdW-DF2": [2.0, 5.3, 7.4], "optB88-vdW": [1.1, 4.6, 6.8], "spread": [5.2, 4.0, 3.3]}}}, "fastest_reaction_by_r²SCAN+rVV10_at_400_C": {"equation": "WF₆ → WF₅* + F* (one of its paths)", "sort": "scission of its W–F bond", "lengths_at_its_top_Å": {"W–F, parting": 2.1}, "bader_charge_of_the_gas's_atoms_at_its_end_e": -2.07, "barrier_eV": {"r²SCAN+rVV10": 0.09, "rev-vdW-DF2": 0.08, "optB88-vdW": 0.1, "spread": "0.02 eV"}, "top_eV": {"r²SCAN+rVV10": -2.1, "rev-vdW-DF2": -1.57, "optB88-vdW": -1.65, "spread": "0.53 eV (25%)"}, "vibrations": "calculated", "log10_prefactor_per_second_at_400_C": 12.3}, "other_reactions": [{"equation": "WF₆ → WF₅* + F* (one of its paths)", "r²SCAN+rVV10": {"top_eV": -0.51}, "notes_on_the_results": {"doubts": ["At 400 °C its product mostly falls back."]}}], "notes_on_the_results": {"doubts": ["The search for poses also met a reacted state (WF₆ → WF₄* + F* + F*) at about -4.1 eV in r²SCAN+rVV10, below the bound molecule and every product on the surface that is given. No path to it is given, so the molecule may be held more firmly than these values and rates suggest."]}}, "SiO₂": {"cell": "1.45 nm², 101 atoms before the gas, 1×1 k-points and 570 eV", "whole_molecule": {"held_by": "1 hydrogen bond between its F and the face's H", "shortest_distances_Å": {"its F to the face's H": 2.2}, "bader_charge_of_the_bound_molecule_e": -0.03, "binding_energy_eV": {"r²SCAN+rVV10": -0.57, "rev-vdW-DF2": -0.43, "optB88-vdW": -0.65, "HSE06-D3(BJ)": -0.63, "ωB97M-V": -0.55, "spread": "0.22 eV (39%)"}, "vibrations": "calculated", "desorption": {"log10_prefactor_per_second_at_400_C": 15.4, "log10_rate_constant_per_second": {"r²SCAN+rVV10": [11.3, 12.2, 12.8], "rev-vdW-DF2": [12.6, "at once", "at once"], "optB88-vdW": [10.4, 11.6, 12.2], "HSE06-D3(BJ)": [10.6, 11.7, 12.4], "ωB97M-V": [11.5, 12.4, 12.9], "spread": [2.2, null, null]}}}, "fastest_reaction_by_r²SCAN+rVV10_at_400_C": {"equation": "O–H* + WF₆ → O–WF₅* + HF", "sort": "exchange of its F with the face's O–H", "lengths_at_its_top_Å": {"O–H, parting": 1.03, "H–F, forming": 1.39, "W–O, forming": 2.04}, "barrier_eV": {"r²SCAN+rVV10": 0.52, "rev-vdW-DF2": 0.63, "optB88-vdW": 0.76, "HSE06-D3(BJ)": 0.72, "ωB97M-V": 0.64, "spread": "0.24 eV (46%)"}, "top_eV": {"r²SCAN+rVV10": -0.05, "rev-vdW-DF2": 0.2, "optB88-vdW": 0.11, "HSE06-D3(BJ)": 0.09, "ωB97M-V": 0.09, "spread": "0.25 eV"}, "reaction_energy_with_the_by_product_in_the_gas_eV": {"r²SCAN+rVV10": 0.13, "rev-vdW-DF2": 0.19, "optB88-vdW": 0.09, "HSE06-D3(BJ)": 0.04, "ωB97M-V": 0.08, "spread": "0.15 eV (115%)"}, "the_same_with_the_product_settled_to_a_lower_form_which_the_rates_do_not_use_eV": {"r²SCAN+rVV10": 0.02, "rev-vdW-DF2": 0.12, "optB88-vdW": 0.0, "HSE06-D3(BJ)": -0.03, "ωB97M-V": -0.05, "spread": "0.17 eV"}, "desorption_barrier_of_the_by_product_eV": {"r²SCAN+rVV10": 0.49, "rev-vdW-DF2": 0.43, "optB88-vdW": 0.45, "HSE06-D3(BJ)": 0.42, "ωB97M-V": 0.4, "spread": "0.09 eV (18%)"}, "vibrations": "calculated", "log10_prefactor_per_second_at_400_C": 10.5}, "other_reactions": [{"equation": "WF₆ → WF₅* + F*, opening one of the face's Si–O bonds", "r²SCAN+rVV10": {"top_eV": 0.28}, "notes_on_the_results": {"doubts": ["At 400 °C its product mostly falls back."]}}]}}, "co_reactant_on_the_clean_surface": {"W(110)": {"cell": "1.13 nm², 64 atoms before the gas, 3×3 k-points and 510 eV", "doubts": ["Some of these results are doubtful; see the notes after them."], "whole_molecule": {"held_by": "2 bonds between its H and the face's W", "shortest_distances_Å": {"its H to the face's W": 1.87}, "its_most_stretched_bond": "H–H, by 21%", "bader_charge_of_the_bound_molecule_e": -0.18, "binding_energy_eV": {"r²SCAN+rVV10": -0.57, "rev-vdW-DF2": -0.42, "optB88-vdW": -0.35, "spread": "0.22 eV (39%)"}, "vibrations": "calculated", "desorption": {"log10_prefactor_per_second_at_400_C": 14.6, "log10_rate_constant_per_second": {"r²SCAN+rVV10": [9.7, 10.8, 11.5], "rev-vdW-DF2": [11.1, 11.9, 12.4], "optB88-vdW": [11.8, 12.5, 12.8], "spread": [2.1, 1.7, 1.3]}}}, "fastest_reaction_by_r²SCAN+rVV10_at_400_C": {"equation": "H₂ → H* + H*", "doubts": ["Some of these results are doubtful; see the notes after them."], "sort": "scission of its H–H bond", "lengths_at_its_top_Å": {"H–H, parting": 1.04}, "bader_charge_of_the_gas's_atoms_at_its_end_e": -0.98, "barrier_eV": {"r²SCAN+rVV10": 0.03, "rev-vdW-DF2": 0.04, "optB88-vdW": 0.05, "spread": "0.02 eV"}, "top_eV": {"r²SCAN+rVV10": -0.55, "rev-vdW-DF2": -0.38, "optB88-vdW": -0.3, "spread": "0.25 eV (45%)"}, "reaction_energy_eV": {"r²SCAN+rVV10": -1.77, "rev-vdW-DF2": -1.44, "optB88-vdW": -1.34, "spread": "0.43 eV (24%)"}, "vibrations": "calculated", "log10_prefactor_per_second_at_400_C": 13.0, "notes_on_the_results": {"doubts": ["By r²SCAN+rVV10 at 400 °C its H could return within a second, so its rate holds only if that H is carried off."]}}, "log10_rate_of_the_fastest_reaction_per_site_per_second": {"r²SCAN+rVV10": [6.2, 6.2, 6.1], "rev-vdW-DF2": [6.2, 6.1, 6.0], "optB88-vdW": [6.2, 6.0, 5.8], "spread": [0.0, 0.2, 0.3]}, "notes_on_the_results": {"doubts": ["The bound molecule has a bond far longer than in the gas (H–H, by 21%), so it's only loosely called whole."]}}}, "co_reactant_on_what_the_precursor_leaves_at_250_C": {"SiO₂": {"the_fragment": "It's the product of O–H* + WF₆ → O–WF₅* + HF. The fragment is taken as given. By r²SCAN+rVV10 at 250 °C and 10 Pa it forms at 10^-0.7 s⁻¹ for each site. An atom that is called the face's may be the fragment's.", "cell": "1.45 nm², 106 atoms before the gas, 1×1 k-points and 570 eV", "whole_molecule": {"held_by": "no bond or hydrogen bond, going by distances", "shortest_distances_Å": {"its H to the face's O": 2.67}, "bader_charge_of_the_bound_molecule_e": 0.0, "binding_energy_eV": {"r²SCAN+rVV10": -0.09, "rev-vdW-DF2": -0.1, "optB88-vdW": -0.14, "HSE06-D3(BJ)": -0.12, "ωB97M-V": -0.11, "spread": "0.05 eV"}, "vibrations": "calculated", "desorption": {"log10_prefactor_per_second_at_400_C": 12.4, "log10_rate_constant_per_second": {"r²SCAN+rVV10": [12.6, 12.6, 12.5], "rev-vdW-DF2": [12.5, 12.5, 12.5], "optB88-vdW": [12.1, 12.2, 12.2], "HSE06-D3(BJ)": [12.3, 12.4, 12.4], "ωB97M-V": [12.4, 12.4, 12.4], "spread": [0.5, 0.4, 0.3]}}}, "fastest_reaction_by_r²SCAN+rVV10_at_400_C": {"equation": "WF₅* + H₂ → WHF₄* + HF", "sort": "transfer of its hydrogen to the fragment's F", "lengths_at_its_top_Å": {"H–H, parting": 1.02, "H–F, forming": 1.14, "W–H, forming": 1.86}, "barrier_eV": {"r²SCAN+rVV10": 1.64, "rev-vdW-DF2": 1.7, "optB88-vdW": 1.8, "HSE06-D3(BJ)": 1.7, "ωB97M-V": 1.76, "spread": "0.16 eV (10%)"}, "top_eV": {"r²SCAN+rVV10": 1.55, "rev-vdW-DF2": 1.6, "optB88-vdW": 1.65, "HSE06-D3(BJ)": 1.58, "ωB97M-V": 1.66, "spread": "0.11 eV (7%)"}, "reaction_energy_with_the_by_product_in_the_gas_eV": {"r²SCAN+rVV10": 1.51, "rev-vdW-DF2": 1.49, "optB88-vdW": 1.54, "HSE06-D3(BJ)": 1.25, "ωB97M-V": 1.25, "spread": "0.29 eV (19%)"}, "the_same_with_the_product_settled_to_a_lower_form_which_the_rates_do_not_use_eV": {"r²SCAN+rVV10": 1.37, "rev-vdW-DF2": 1.41, "optB88-vdW": 1.46, "HSE06-D3(BJ)": 1.16, "ωB97M-V": 1.11, "spread": "0.35 eV (26%)"}, "desorption_barrier_of_the_by_product_eV": {"r²SCAN+rVV10": 0.33, "rev-vdW-DF2": 0.25, "optB88-vdW": 0.26, "HSE06-D3(BJ)": 0.2, "ωB97M-V": 0.22, "spread": "0.13 eV (39%)"}, "vibrations": "calculated", "log10_prefactor_per_second_at_400_C": 9.7}, "log10_rate_of_the_fastest_reaction_per_site_per_second": {"r²SCAN+rVV10": [-12.3, -8.8, -6.6], "rev-vdW-DF2": [-12.8, -9.2, -6.9], "optB88-vdW": [-13.3, -9.6, -7.2], "HSE06-D3(BJ)": [-12.6, -9.0, -6.8], "ωB97M-V": [-13.3, -9.6, -7.3], "spread": [1.0, 0.8, 0.7]}}}, "comparison": {"about": "These are calculated steps on ideal slabs, and no forecast of whether or where a film grows, even where the methods agree. A rule that we built on such steps called 22 of 50 published cases of selective deposition rightly (44%), where always saying “no selectivity” gets 25. What follows comes from the same states as the rates above. The precursor's uptake is how often an empty site gains it for at least a second. Where the bound molecule stays that long, every collision is assumed to count, less any that a calculated saddle before that state turns back. Otherwise it's the collisions times the chance of its likeliest reaction that leaves its central atom there. It has a range where a product can fall back or carry that atom off, or where the whole molecule, if it ignored its neighbours, would fill most sites but leaves within a second, as the further step that uses that state up takes a second or no time. Where r²SCAN+rVV10 has a by-product leave within that second, its calculated exit is the further step, and gives no range.", "log10_of_the_precursor's_uptake_on_W(110)_over_that_on_SiO₂": {"r²SCAN+rVV10": [4.8, 4.9, 4.8], "rev-vdW-DF2": [7.2, 6.7, 6.3], "optB88-vdW": [6.3, 6.0, 5.8], "spread": [2.4, 1.8, 1.5]}, "at_400_C": "By r²SCAN+rVV10, on W(110) the precursor is taken up by reacting (WF₆ → WF₅* + F* (one of its paths)), at about 10^4 s⁻¹. On SiO₂ the precursor is taken up by reacting (O–H* + WF₆ → O–WF₅* + HF), at about 10^-1 s⁻¹. Its calculated uptake is at least tenfold faster on W(110) by all 3 methods."}, "run_times": {"about": "Measured hours of all the calculations that this pair draws on, most of which other records share. A card is a GPU.", "programs": ["dft", "dft", "PET-MAD-S 1.6.0", "simple-dftd3 1.7"], "r²SCAN+rVV10": {"core_hours": 843.22}, "rev-vdW-DF2": {"core_hours": 50.44}, "optB88-vdW": {"core_hours": 50.19}, "HSE06-D3(BJ)": {"core_hours": 14.02, "card_hours": 0.02}, "ωB97M-V": {"core_hours": 41.17, "card_hours": 0.03}, "searches, and other runs": {"core_hours": 147.08, "card_hours": 0.08}}}